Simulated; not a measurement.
{"formula": "YSc5N6", "space_group": "C2/m", "property": "spin–orbit splittings at the band edges", "method": {"name": "r²SCAN with spin–orbit coupling", "program": "dft", "known_error": "In our tests on 11 semiconductors with no atom heavier than tellurium, r²SCAN's split-off energies were typically 5% under the measured ones (in Carrier and Wei, arXiv:cond-mat/0403409), while its gaps are usually too narrow, and its spin splittings have had only one test against measurement (Sakano et al., arXiv:1205.3005)."}, "notes": ["The bands, and so the gap, were made self-consistent with spin–orbit coupling, with no atom moved.", "The crystal has an inversion, which with time reversal keeps every level twofold, so no band's spins are split.", "Coordinates of k are in the reciprocal axes of the conventional cell."], "caution": "The crystal's structure or ground state is in some doubt; see the notes after the results.", "structure": {"cell": {"a": 5.6, "b": 9.701, "c": 5.595, "beta": 109.47}, "sites": [["Y", "2a", 0, 0, 0], ["Sc", "2d", 0, 0.5, 0.5], ["Sc", "4g", 0, 0.3337, 0], ["Sc", "4h", 0, 0.1689, 0.5], ["N", "4i", 0.2582, 0, 0.7446], ["N", "8j", 0.2435, 0.3284, 0.7453]], "relaxed_in": "r²SCAN", "starting_structure": "a calculated one from the Alexandria database"}, "values": {"r²SCAN_gap_without_the_coupling_eV": 0.38, "r²SCAN_gap_with_the_coupling_eV": 0.37, "valence_top_at": "Γ", "conduction_bottom_at": "zone-boundary point k = (0, 1, 0)", "valence_spin_splitting_meV": 0, "valence_spin_splitting_coefficient_α_eV_Å": 0, "conduction_spin_splitting_meV": 0, "conduction_spin_splitting_coefficient_α_eV_Å": 0}, "ground_state": {"method": "r²SCAN", "program": "dft", "energy_above_hull_meV_per_atom": 39, "magnetic_order": "none"}, "notes_on_the_results": {"notes": ["Without the coupling, the valence edge at Γ has three levels within 6.7 meV. With it, the second pair of levels there lies 5.0 meV lower than the first, and the third 37 meV lower. The closest fit to one threefold level has a split-off energy of 35 meV. That doesn't count as a value, since unrelated levels can fit so small an energy by chance.", "Without the coupling, the conduction edge isn't a threefold level that lies clear of the other bands, so it gets no split-off energy.", "The remaining notes are on the crystal's structure and ground state.", "In r²SCAN, a gap as narrow as this crystal's is often half the real one, or less."]}, "run_times": {"this_property": ["r²SCAN+SOC single point with band energies (12 atoms, 5×5×5 k-mesh, with a search for the band edges): 74 s on 16 vCPUs (AMD EPYC)."]}}